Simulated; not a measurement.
{"material": "amorphous Ho₀.₈Ta₀.₂O₁.₇ on Si", "family": "amorphous insulators on silicon, germanium and other cubic channels", "design": {"channel": "Si", "host": "Ho", "guest": "Ta", "share": 0.2, "nitrogen": 0}, "what": "one periodic stack of amorphous Ho₀.₈Ta₀.₂O₁.₇ and Si(001), with two interfaces", "formula": "Ho32Ta8O84Si88", "method": "A stack is periodic, with two abrupt interfaces on Si(001), and has no native oxide, interlayer, hydrogen or fixed charge. The insulator has just enough extra anions to take the electrons of the faces' cut bonds. The insulator was melted and quenched between the faces by the learned potential PET-MAD, with every mass set to 25 u, under restraints that keep the channel whole, its back bonds free of anions, the anions apart and the film unpolarised. Then r²SCAN relaxed it for up to about eight steps at one k-point, with the channel's inner planes held, and lined up the two sides by the potentials at their atoms. The insulator's edges are medians over 6 cells of the glass alone, which PET-MAD quenched and r²SCAN relaxed. They are from PBE0 with 1/ε∞ of exact exchange, in one snapshot of PET-MAD's zero-point and 300 K vibrations. The channel's edges are HSE06's at r²SCAN's lattice, with the valence edge raised as spin–orbit coupling raises r²SCAN's. The code is our DFT code, but for the channel's lattice and spin–orbit shift and the glass's ε∞, which are VASP's.", "check_against_measurements": {"summary": "This method failed its check, against internal photoemission from one group on 12 channels and photoemission from seven groups on silicon. Between channels, a change in the insulator's conduction edge over the channel's valence edge was 0.68 eV off (root mean square), where 0.5 was allowed and predicting no change gives 0.70. A change of insulator was 0.69 eV off for electrons, against 0.64, and 0.87 for holes, against 0.92. Without silica, both were about twice as far off as predicting no change. Against internal photoemission, the conduction edges of insulators other than silica lay 0.5 eV too low on silicon, on average, and 0.5 eV too high on germanium. Barriers for holes were 0.7 eV too high on average, and Al₂O₃'s and HfO₂'s on silicon 0.9 to 2.3 eV too high. Nine of the alloy channels weren't compared, SiGe among them. The channel's gap, which the barrier for electrons subtracts, is unchecked, as are the density, the permittivity and the bonds.", "properties": {}}, "known_limit": "Where our DFT code holds a lanthanide's 4f shell in the core, it uses pslibrary's PAW files with an added f projector. That projector was set by agreement with VASP, so a repeat in VASP isn't wholly independent.", "caveats": ["The potential feels no long-range field, and it sets where the ions near the interface end up, and so the interface's dipole. Melting eight pairs again in r²SCAN moved their mean barriers by up to 0.7 eV, and the standard errors leave that out.", "A stack has a gap if r²SCAN gives it over 0.3 eV at its one k-point. The others are averaged in, and the mean is unsound if they are the majority.", "The learned potential treated Ho as Y. DFT has Ho with its 4f shell in the core, so the edges leave out any 4f levels.", "By our own rule, a cell is partly crystallised if its cations' strongest Bragg peak is over half a perfect crystal's. Glassy ones have 0.15 to 0.4 of it, and some lie between.", "The hybrid's gaps of these glasses can miss those of real films by about 2 eV either way. Silica's is 9.9 eV against a measured 8.9 (Afanas'ev and Stesmans, 2000)."], "this_stack": {"electron_barrier_ev": 1.591, "hole_barrier_ev": 3.154, "r2scan_gap_at_one_k_point_ev": 0.137}, "mean_of_all_stacks": {"electron_barrier_ev": 1.633, "hole_barrier_ev": 3.113, "percent_with_a_gap": 90.0}, "partly_crystallised": false, "strongest_bragg_peak_of_the_cations": 0.283, "mean_atom_of_the_channel_faces": {"bonds_to_insulator_anions": 2.0, "bonds_to_insulator_cations": 0.0, "bonds_along_the_face": 0.125, "share_with_under_four_bonds": 0.0}, "largest_force_left_ev_angstrom": 0.082, "quench_ps": 13.8, "structure_from_learned_potential": {"lattice_angstrom": [[10.88, 0.0, 0.0], [0.0, 10.88, 0.0], [0.0, 0.0, 30.646]], "sites_fractional": [["Si", 0.9597, 0.0164, 0.4659], ["Si", 0.2713, 0.2764, 0.4348], ["Si", 0.0377, 0.5111, 0.4459], ["Si", 0.2274, 0.7338, 0.4464], ["Si", 0.5226, 0.0346, 0.4537], ["Si", 0.7257, 0.2493, 0.444], ["Si", 0.4774, 0.4828, 0.4454], ["Si", 0.7897, 0.7669, 0.4485], ["Si", 0.1293, 0.3826, 0.3943], ["Si", 0.3827, 0.1215, 0.4], ["Si", 0.1137, 0.8824, 0.4046], ["Si", 0.373, 0.6286, 0.4012], ["Si", 0.6203, 0.3828, 0.3986], ["Si", 0.8769, 0.1303, 0.4043], ["Si", 0.6286, 0.8767, 0.4092], ["Si", 0.8911, 0.6268, 0.4018], ["Si", 0.9992, 0.2488, 0.3558], ["Si", 0.2481, 0.9952, 0.3578], ["Si", 0.0076, 0.7546, 0.3555], ["Si", 0.2556, 0.5079, 0.353], ["Si", 0.501, 0.2512, 0.3545], ["Si", 0.7509, 0.0005, 0.3591], ["Si", 0.5044, 0.7546, 0.3589], ["Si", 0.7548, 0.5055, 0.3569], ["Si", 0.125, 0.125, 0.3106], ["Si", 0.375, 0.375, 0.3106], ["Si", 0.125, 0.625, 0.3106], ["Si", 0.375, 0.875, 0.3106], ["Si", 0.625, 0.125, 0.3106], ["Si", 0.875, 0.375, 0.3106], ["Si", 0.625, 0.625, 0.3106], ["Si", 0.875, 0.875, 0.3106], ["Si", 0.0, 0.0, 0.2663], ["Si", 0.25, 0.25, 0.2663], ["Si", 0.0, 0.5, 0.2663], ["Si", 0.25, 0.75, 0.2663], ["Si", 0.5, 0.0, 0.2663], ["Si", 0.75, 0.25, 0.2663], ["Si", 0.5, 0.5, 0.2663], ["Si", 0.75, 0.75, 0.2663], ["Si", 0.125, 0.375, 0.2219], ["Si", 0.375, 0.125, 0.2219], ["Si", 0.125, 0.875, 0.2219], ["Si", 0.375, 0.625, 0.2219], ["Si", 0.625, 0.375, 0.2219], ["Si", 0.875, 0.125, 0.2219], ["Si", 0.625, 0.875, 0.2219], ["Si", 0.875, 0.625, 0.2219], ["Si", 0.0, 0.25, 0.1775], ["Si", 0.25, 0.0, 0.1775], ["Si", 0.0, 0.75, 0.1775], ["Si", 0.25, 0.5, 0.1775], ["Si", 0.5, 0.25, 0.1775], ["Si", 0.75, 0.0, 0.1775], ["Si", 0.5, 0.75, 0.1775], ["Si", 0.75, 0.5, 0.1775], ["Si", 0.125, 0.125, 0.1331], ["Si", 0.375, 0.375, 0.1331], ["Si", 0.125, 0.625, 0.1331], ["Si", 0.375, 0.875, 0.1331], ["Si", 0.625, 0.125, 0.1331], ["Si", 0.875, 0.375, 0.1331], ["Si", 0.625, 0.625, 0.1331], ["Si", 0.875, 0.875, 0.1331], ["Si", 0.0048, 0.9964, 0.0897], ["Si", 0.2514, 0.2491, 0.0887], ["Si", 0.998, 0.5045, 0.0874], ["Si", 0.2482, 0.7481, 0.0867], ["Si", 0.5009, 0.0022, 0.0871], ["Si", 0.7484, 0.2495, 0.09], ["Si", 0.4938, 0.51, 0.0894], ["Si", 0.7463, 0.75, 0.0889], ["Si", 0.1271, 0.378, 0.0452], ["Si", 0.3726, 0.1243, 0.0423], ["Si", 0.122, 0.8721, 0.0419], ["Si", 0.3785, 0.6341, 0.0394], ["Si", 0.62, 0.3804, 0.0504], ["Si", 0.877, 0.122, 0.0479], ["Si", 0.6239, 0.8727, 0.0427], ["Si", 0.8708, 0.6306, 0.0432], ["Si", 0.0308, 0.2227, 0.0038], ["Si", 0.2406, 0.0018, 0.9962], ["Si", 0.952, 0.7956, 0.9999], ["Si", 0.2713, 0.4797, 0.9999], ["Si", 0.4822, 0.2782, 0.0034], ["Si", 0.7946, 0.9541, 0.0049], ["Si", 0.4758, 0.7891, 0.9924], ["Si", 0.7357, 0.5031, 0.0029], ["O", 0.3984, 0.5667, 0.8926], ["Ta", 0.5299, 0.2168, 0.8603], ["O", 0.8711, 0.1446, 0.7818], ["O", 0.9755, 0.3391, 0.6847], ["Ho", 0.5934, 0.5254, 0.7138], ["Ho", 0.6664, 0.203, 0.7623], ["O", 0.0892, 0.004, 0.4925], ["O", 0.6725, 0.4009, 0.7638], ["O", 0.0409, 0.524, 0.626], ["O", 0.7001, 0.4724, 0.5812], ["O", 0.2323, 0.751, 0.8882], ["Ho", 0.7658, 0.5339, 0.8093], ["O", 0.0384, 0.7589, 0.6647], ["Ho", 0.0803, 0.4687, 0.8031], ["Ho", 0.2628, 0.0925, 0.6331], ["O", 0.77, 0.5543, 0.6708], ["O", 0.5057, 0.5409, 0.4927], ["O", 0.43, 0.2499, 0.8109], ["O", 0.7388, 0.1327, 0.7012], ["O", 0.8994, 0.3817, 0.8287], ["Ho", 0.6705, 0.6614, 0.6142], ["O", 0.4589, 0.7465, 0.7562], ["O", 0.5731, 0.6067, 0.8282], ["O", 0.965, 0.7762, 0.9477], ["O", 0.2333, 0.2399, 0.6833], ["Ho", 0.0513, 0.2305, 0.5247], ["O", 0.1357, 0.2951, 0.7674], ["Ho", 0.3786, 0.9172, 0.9054], ["Ho", 0.1551, 0.4303, 0.6775], ["Ho", 0.547, 0.9844, 0.5752], ["Ho", 0.3671, 0.2171, 0.526], ["O", 0.8964, 0.1133, 0.5029], ["O", 0.6965, 0.6788, 0.75], ["O", 0.132, 0.1158, 0.005], ["O", 0.644, 0.813, 0.5701], ["O", 0.1408, 0.6133, 0.4625], ["O", 0.4729, 0.8419, 0.8433], ["Ho", 0.8529, 0.3995, 0.6325], ["Ho", 0.7521, 0.203, 0.5481], ["Ho", 0.6065, 0.8582, 0.7054], ["O", 0.5721, 0.2331, 0.9658], ["O", 0.2291, 0.4375, 0.8561], ["O", 0.8812, 0.0331, 0.8621], ["Ho", 0.3453, 0.5837, 0.5343], ["Ta", 0.877, 0.2013, 0.8445], ["Ho", 0.8317, 0.844, 0.5446], ["O", 0.9612, 0.8681, 0.7412], ["O", 0.2499, 0.911, 0.6679], ["O", 0.3703, 0.8969, 0.9867], ["O", 0.2042, 0.5308, 0.9553], ["O", 0.546, 0.3791, 0.8777], ["O", 0.6531, 0.9231, 0.7734], ["O", 0.6341, 0.1373, 0.4629], ["O", 0.4709, 0.0973, 0.8961], ["Ta", 0.2273, 0.5785, 0.8952], ["Ta", 0.5823, 0.1847, 0.6641], ["O", 0.9968, 0.4413, 0.4907], ["O", 0.1496, 0.5334, 0.7377], ["Ho", 0.7652, 0.2048, 0.9595], ["O", 0.5626, 0.3661, 0.6657], ["O", 0.7771, 0.8304, 0.6712], ["O", 0.4109, 0.4928, 0.751], ["O", 0.4578, 0.0204, 0.502], ["Ta", 0.2983, 0.6308, 0.7417], ["Ta", 0.5818, 0.7763, 0.8042], ["O", 0.2148, 0.9983, 0.943], ["Ho", 0.9258, 0.4186, 0.9082], ["Ta", 0.1109, 0.9091, 0.7075], ["Ho", 0.2003, 0.9081, 0.5411], ["Ho", 0.5155, 0.3925, 0.5941], ["O", 0.7702, 0.0065, 0.9566], ["O", 0.202, 0.1301, 0.5655], ["O", 0.1644, 0.0405, 0.7447], ["O", 0.878, 0.6618, 0.5804], ["O", 0.4637, 0.6026, 0.5902], ["O", 0.8151, 0.415, 0.971], ["Ho", 0.915, 0.7279, 0.8822], ["Ta", 0.0397, 0.6938, 0.6078], ["O", 0.4438, 0.1769, 0.6246], ["O", 0.2822, 0.7707, 0.4949], ["O", 0.9114, 0.3247, 0.5659], ["O", 0.7704, 0.0169, 0.5763], ["O", 0.9817, 0.25, 0.9553], ["O", 0.7925, 0.2673, 0.8946], ["Ho", 0.0059, 0.1871, 0.7273], ["O", 0.3823, 0.364, 0.4578], ["O", 0.9322, 0.5991, 0.7799], ["O", 0.0172, 0.0361, 0.6735], ["O", 0.3593, 0.9221, 0.5891], ["O", 0.5535, 0.2234, 0.5519], ["O", 0.7562, 0.3316, 0.4876], ["O", 0.3767, 0.3777, 0.9865], ["O", 0.2059, 0.2349, 0.4802], ["Ho", 0.361, 0.7437, 0.6323], ["O", 0.8714, 0.8879, 0.4716], ["O", 0.2053, 0.7899, 0.7441], ["O", 0.6743, 0.1644, 0.8323], ["O", 0.5102, 0.7674, 0.9412], ["O", 0.5371, 0.7069, 0.6672], ["O", 0.2047, 0.6922, 0.5839], ["Ho", 0.8184, 0.0156, 0.6471], ["O", 0.7257, 0.2236, 0.6248], ["Ho", 0.5911, 0.5914, 0.9087], ["Ho", 0.4147, 0.4714, 0.8251], ["Ho", 0.2117, 0.8258, 0.8183], ["O", 0.2948, 0.6055, 0.6788], ["O", 0.5933, 0.0022, 0.6494], ["Ho", 0.0833, 0.0268, 0.8883], ["O", 0.7894, 0.5638, 0.8869], ["O", 0.0227, 0.8527, 0.8402], ["O", 0.0447, 0.5698, 0.8795], ["O", 0.7759, 0.6884, 0.4941], ["O", 0.0229, 0.8535, 0.5748], ["O", 0.2461, 0.9899, 0.8533], ["O", 0.636, 0.5828, 0.9772], ["Ho", 0.8549, 0.9252, 0.8004], ["Ho", 0.8185, 0.4992, 0.5227], ["O", 0.3397, 0.3928, 0.5572], ["Ho", 0.3011, 0.1984, 0.7509], ["Ho", 0.8806, 0.684, 0.7158], ["O", 0.7506, 0.7763, 0.8349], ["O", 0.2654, 0.6243, 0.8061], ["O", 0.0355, 0.2152, 0.8668], ["O", 0.4989, 0.1669, 0.7205]]}, "structure_after_r2scan": {"lattice_angstrom": [[10.88, 0.0, 0.0], [0.0, 10.88, 0.0], [0.0, 0.0, 30.646]], "sites_fractional": [["Si", 0.955, 0.0147, 0.4682], ["Si", 0.2672, 0.2716, 0.4363], ["Si", 0.0343, 0.5094, 0.4463], ["Si", 0.2324, 0.7258, 0.4475], ["Si", 0.5273, 0.0337, 0.4538], ["Si", 0.7299, 0.2459, 0.4432], ["Si", 0.474, 0.4784, 0.4462], ["Si", 0.7842, 0.7665, 0.4483], ["Si", 0.1264, 0.3787, 0.3954], ["Si", 0.3853, 0.1227, 0.4016], ["Si", 0.1358, 0.8668, 0.4004], ["Si", 0.3746, 0.6254, 0.4001], ["Si", 0.6204, 0.3812, 0.3989], ["Si", 0.8807, 0.1237, 0.4037], ["Si", 0.6256, 0.8744, 0.4091], ["Si", 0.8881, 0.6264, 0.4028], ["Si", 0.9987, 0.2472, 0.3557], ["Si", 0.2533, 0.0008, 0.3575], ["Si", 0.0041, 0.7522, 0.3558], ["Si", 0.2523, 0.5048, 0.3535], ["Si", 0.5006, 0.2511, 0.3546], ["Si", 0.7497, 0.9982, 0.359], ["Si", 0.5035, 0.7542, 0.3583], ["Si", 0.7539, 0.5049, 0.3569], ["Si", 0.125, 0.125, 0.3106], ["Si", 0.375, 0.375, 0.3106], ["Si", 0.125, 0.625, 0.3106], ["Si", 0.375, 0.875, 0.3106], ["Si", 0.625, 0.125, 0.3106], ["Si", 0.875, 0.375, 0.3106], ["Si", 0.625, 0.625, 0.3106], ["Si", 0.875, 0.875, 0.3106], ["Si", 0.0, 0.0, 0.2663], ["Si", 0.25, 0.25, 0.2663], ["Si", 0.0, 0.5, 0.2663], ["Si", 0.25, 0.75, 0.2663], ["Si", 0.5, 0.0, 0.2663], ["Si", 0.75, 0.25, 0.2663], ["Si", 0.5, 0.5, 0.2663], ["Si", 0.75, 0.75, 0.2663], ["Si", 0.125, 0.375, 0.2219], ["Si", 0.375, 0.125, 0.2219], ["Si", 0.125, 0.875, 0.2219], ["Si", 0.375, 0.625, 0.2219], ["Si", 0.625, 0.375, 0.2219], ["Si", 0.875, 0.125, 0.2219], ["Si", 0.625, 0.875, 0.2219], ["Si", 0.875, 0.625, 0.2219], ["Si", 0.0, 0.25, 0.1775], ["Si", 0.25, 0.0, 0.1775], ["Si", 0.0, 0.75, 0.1775], ["Si", 0.25, 0.5, 0.1775], ["Si", 0.5, 0.25, 0.1775], ["Si", 0.75, 0.0, 0.1775], ["Si", 0.5, 0.75, 0.1775], ["Si", 0.75, 0.5, 0.1775], ["Si", 0.125, 0.125, 0.1331], ["Si", 0.375, 0.375, 0.1331], ["Si", 0.125, 0.625, 0.1331], ["Si", 0.375, 0.875, 0.1331], ["Si", 0.625, 0.125, 0.1331], ["Si", 0.875, 0.375, 0.1331], ["Si", 0.625, 0.625, 0.1331], ["Si", 0.875, 0.875, 0.1331], ["Si", 0.0043, 0.9967, 0.0893], ["Si", 0.2503, 0.2483, 0.088], ["Si", 0.9962, 0.505, 0.0867], ["Si", 0.2468, 0.7485, 0.086], ["Si", 0.4994, 0.0021, 0.0861], ["Si", 0.748, 0.2497, 0.0896], ["Si", 0.4944, 0.5084, 0.0882], ["Si", 0.744, 0.7507, 0.0875], ["Si", 0.1224, 0.375, 0.0443], ["Si", 0.3683, 0.1207, 0.0407], ["Si", 0.1172, 0.8704, 0.0409], ["Si", 0.3745, 0.6316, 0.0381], ["Si", 0.6172, 0.3747, 0.0483], ["Si", 0.8757, 0.1212, 0.0473], ["Si", 0.6202, 0.8729, 0.0399], ["Si", 0.8668, 0.6293, 0.0411], ["Si", 0.0264, 0.2221, 0.0016], ["Si", 0.2337, 0.9985, 0.9943], ["Si", 0.9458, 0.7958, 0.9986], ["Si", 0.2678, 0.4742, 0.9996], ["Si", 0.4771, 0.2728, 0.001], ["Si", 0.7932, 0.9559, 0.0041], ["Si", 0.4693, 0.7845, 0.9901], ["Si", 0.729, 0.5018, 0.0013], ["O", 0.3803, 0.5609, 0.8875], ["Ta", 0.508, 0.207, 0.8588], ["O", 0.8469, 0.132, 0.7797], ["O", 0.9595, 0.3205, 0.6815], ["Ho", 0.5745, 0.5163, 0.7138], ["Ho", 0.6424, 0.1909, 0.7611], ["O", 0.0871, 0.9616, 0.4827], ["O", 0.6555, 0.3881, 0.7608], ["O", 0.0274, 0.514, 0.6276], ["O", 0.69, 0.4726, 0.5808], ["O", 0.2126, 0.7384, 0.8865], ["Ho", 0.7479, 0.5171, 0.8092], ["O", 0.0215, 0.7518, 0.6639], ["Ho", 0.0621, 0.4635, 0.8004], ["Ho", 0.2596, 0.0833, 0.6308], ["O", 0.7561, 0.5432, 0.6706], ["O", 0.4984, 0.5379, 0.4933], ["O", 0.4162, 0.2401, 0.8069], ["O", 0.7189, 0.1317, 0.6977], ["O", 0.8859, 0.368, 0.8263], ["Ho", 0.6618, 0.6545, 0.6159], ["O", 0.4423, 0.734, 0.7521], ["O", 0.5545, 0.5926, 0.8228], ["O", 0.9552, 0.78, 0.9452], ["O", 0.2324, 0.2329, 0.6781], ["Ho", 0.0519, 0.252, 0.5284], ["O", 0.1203, 0.3012, 0.7563], ["Ho", 0.3572, 0.9027, 0.9041], ["Ho", 0.1363, 0.4152, 0.682], ["Ho", 0.5391, 0.9655, 0.5745], ["Ho", 0.3626, 0.2052, 0.5295], ["O", 0.9184, 0.1166, 0.5062], ["O", 0.6798, 0.673, 0.7454], ["O", 0.1326, 0.1207, 0.9994], ["O", 0.638, 0.7996, 0.5694], ["O", 0.1394, 0.611, 0.4615], ["O", 0.452, 0.8293, 0.8404], ["Ho", 0.8376, 0.3912, 0.6327], ["Ho", 0.744, 0.1987, 0.5467], ["Ho", 0.5939, 0.8423, 0.7043], ["O", 0.5608, 0.2278, 0.9608], ["O", 0.209, 0.4283, 0.8529], ["O", 0.8567, 0.0181, 0.8596], ["Ho", 0.3357, 0.5763, 0.5341], ["Ta", 0.8577, 0.1866, 0.8438], ["Ho", 0.8233, 0.8331, 0.5448], ["O", 0.944, 0.8553, 0.7406], ["O", 0.2252, 0.9045, 0.6636], ["O", 0.3653, 0.8944, 0.9823], ["O", 0.1972, 0.521, 0.9541], ["O", 0.5231, 0.3714, 0.8748], ["O", 0.6348, 0.9123, 0.7709], ["O", 0.6443, 0.1308, 0.4628], ["O", 0.4435, 0.0833, 0.8913], ["Ta", 0.2094, 0.5665, 0.8942], ["Ta", 0.5678, 0.1787, 0.6611], ["O", 0.9973, 0.443, 0.4926], ["O", 0.1229, 0.5408, 0.7358], ["Ho", 0.7557, 0.2069, 0.9614], ["O", 0.5458, 0.3584, 0.6625], ["O", 0.7596, 0.8166, 0.6661], ["O", 0.3885, 0.4832, 0.7482], ["O", 0.4674, 0.0191, 0.503], ["Ta", 0.2813, 0.6279, 0.7404], ["Ta", 0.5635, 0.7645, 0.8029], ["O", 0.1987, 0.9838, 0.9413], ["Ho", 0.9111, 0.4071, 0.9062], ["Ta", 0.0914, 0.9022, 0.706], ["Ho", 0.1857, 0.8966, 0.5416], ["Ho", 0.5077, 0.3908, 0.5911], ["O", 0.7752, 0.0122, 0.9554], ["O", 0.1901, 0.119, 0.5645], ["O", 0.1446, 0.042, 0.7401], ["O", 0.8703, 0.6516, 0.5793], ["O", 0.4502, 0.5958, 0.5889], ["O", 0.8068, 0.4168, 0.9672], ["Ho", 0.8922, 0.7153, 0.883], ["Ta", 0.0291, 0.6815, 0.6082], ["O", 0.4399, 0.1642, 0.6146], ["O", 0.2811, 0.7649, 0.4959], ["O", 0.8976, 0.3284, 0.5655], ["O", 0.7563, 0.0097, 0.5725], ["O", 0.9724, 0.2515, 0.9534], ["O", 0.78, 0.2557, 0.8943], ["Ho", 0.9805, 0.1747, 0.7268], ["O", 0.3755, 0.364, 0.457], ["O", 0.9089, 0.5863, 0.7787], ["O", 0.9863, 0.0254, 0.6742], ["O", 0.3499, 0.9092, 0.5871], ["O", 0.552, 0.2467, 0.5441], ["O", 0.7639, 0.3274, 0.4862], ["O", 0.3745, 0.3761, 0.984], ["O", 0.2036, 0.2249, 0.4817], ["Ho", 0.3466, 0.7317, 0.6313], ["O", 0.8565, 0.8927, 0.472], ["O", 0.1921, 0.7915, 0.7431], ["O", 0.6538, 0.1586, 0.8309], ["O", 0.4964, 0.7553, 0.9381], ["O", 0.5216, 0.6955, 0.6652], ["O", 0.192, 0.6823, 0.5823], ["Ho", 0.797, 0.0064, 0.6452], ["O", 0.7109, 0.2171, 0.6204], ["Ho", 0.5714, 0.5765, 0.9082], ["Ho", 0.3941, 0.4611, 0.8232], ["Ho", 0.1813, 0.8106, 0.8189], ["O", 0.2759, 0.5997, 0.6775], ["O", 0.5806, 0.9922, 0.6474], ["Ho", 0.0588, 0.0076, 0.8901], ["O", 0.7684, 0.5507, 0.8833], ["O", 0.9952, 0.8351, 0.8394], ["O", 0.0258, 0.562, 0.8777], ["O", 0.7742, 0.6848, 0.4934], ["O", 0.012, 0.8432, 0.5735], ["O", 0.2167, 0.973, 0.8526], ["O", 0.6258, 0.5759, 0.9745], ["Ho", 0.8337, 0.9113, 0.7998], ["Ho", 0.8122, 0.4957, 0.5244], ["O", 0.3247, 0.3851, 0.5551], ["Ho", 0.2838, 0.1925, 0.7464], ["Ho", 0.8661, 0.6718, 0.7155], ["O", 0.7288, 0.7642, 0.8328], ["O", 0.2453, 0.6149, 0.8034], ["O", 0.0187, 0.1917, 0.8633], ["O", 0.4792, 0.1574, 0.7158]]}, "definitions": "The barrier for holes is the channel's valence edge less the insulator's, and that for electrons is the insulator's conduction edge less the channel's. By our own rule, the glass's valence edge passes over one filled level for every 20 anions, which in oxides usually puts it 0.2 to 0.7 eV under the highest, and with nitrogen can put it further. Its conduction edge passes over up to as many empty levels that are spread over fewer than ten atoms.", "run_times": ["r²SCAN and HSE06 on the channel's crystal in our DFT code (8 atoms): 26 s on 16 vCPUs (Intel Xeon).", "melt, quench and vibrations of the glass with PET-MAD, 6 runs (97 atoms): 1,754 to 2,064 s each on 4 vCPUs (AMD EPYC).", "r²SCAN relaxation of the glass in our DFT code, 6 runs (97 atoms): 87 to 272 s each on 16 vCPUs (AMD EPYC).", "levels of the glass in our DFT code, once with HSE06 and twice with dielectric-dependent PBE0, 6 runs (97 atoms): 202 to 281 s each on 16 vCPUs (AMD EPYC).", "melt and quench of the insulator on the channel with PET-MAD, 10 runs (212 atoms): 941 to 1,271 s each on 16 vCPUs (AMD EPYC).", "r²SCAN relaxation of the stack in our DFT code, 10 runs (212 atoms): 132 to 377 s each on 16 vCPUs (AMD EPYC, Intel Xeon)."]}